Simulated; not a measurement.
{"formula": "HfNb3Ga2C2", "space_group": "P3m1", "property": "optical response and colour of a metal", "method": {"name": "r²SCAN", "program": "dft", "known_error": "In our tests on 21 metals, its reflectance near 633 nm missed the measured one by 4 percentage points in the median, but by 19 to 28 in copper, TiN and AuAl₂, and in an earlier test by 38 in VN."}, "notes": ["The spectrum is that of independent particles, without local fields or spin–orbit coupling. The free electrons' damping isn't calculated, but taken as 0.1 eV. The transitions between bands are smeared by 0.1 eV, and their lifetimes, which would smooth peaks and dips, are left out.", "A reflectance is a flat surface's at normal incidence, and the colour is that of its mirror reflection in daylight. They and ε are means over polarisations. The film is free-standing and has that mean ε, and the sunlight is AM1.5G. The sphere is far smaller than the wavelength, and a value for a range is a mean over photon energy.", "The lowest plasmon is taken as the first energy at which ε₁ rises through zero with an ε₂ under 2, or under 5 if that zero is sharp. The strongest peak of energy loss can lie far higher. Over 8 eV ε₁ often grazes zero, so the plasmon can be many eV wide, and another zero could have counted. Its energy hasn't been tested against measurement."], "structure": {"cell": {"a": 3.164, "c": 13.674}, "sites": [["Hf", "1a", 0, 0, 0], ["Nb", "1a", 0, 0, 0.323], ["Nb", "1b", "1/3", "2/3", 0.5002], ["Nb", "1b", "1/3", "2/3", 0.8159], ["Ga", "1a", 0, 0, 0.6577], ["Ga", "1b", "1/3", "2/3", 0.1655], ["C", "1c", "2/3", "1/3", 0.4113], ["C", "1c", "2/3", "1/3", 0.9062]], "relaxed_in": "r²SCAN", "starting_structure": "a calculated one, made by putting other elements into a structure from the Materials Project or the Crystallography Open Database and relaxing it with the learned potential PET-OMat"}, "values": {"unscreened_plasma_energy_of_free_electrons_eV": 3.53, "least_unscreened_plasma_energy_over_polarisations_eV": 2.69, "polarisation_of_plasmon_and_onset": "across c", "lowest_plasmon_eV": 19.22, "interband_onset_eV": null, "reflectance_percent": {"450 nm": 50, "550 nm": 48, "633 nm": 48, "650 nm": 49}, "permittivity_at_633_nm": {"ε1": 6.0, "ε2": 18}, "interband_ε2": {"0.5 eV": 58, "0.75 eV": 33, "1 eV": 27, "1.25 eV": 26, "1.5 eV": 21, "2 eV": 18, "3 eV": 18, "5 eV": 11}, "colour_CIELAB": {"L*": 75, "a*": 0, "b*": -2, "C*": 2}, "sunlight_absorbed_by_an_opaque_piece_percent": 47, "daylight_through_a_10_nm_film_percent": 24, "width_of_hyperbolic_range_eV": 0.0, "absorption_of_a_small_sphere_in_water_um2_per_um3": {"400 to 700 nm": 12, "700 to 1350 nm": 5.2}, "mean_interband_ε2_from_800_to_2500_nm": 30}, "ground_state": {"method": "r²SCAN", "program": "dft", "energy_above_hull_meV_per_atom": 11, "magnetic_order": "none"}, "notes_on_the_results": {"notes": ["The free electrons' plasma energy is 3.53 eV (3.9 across c and 2.7 along c). The plasmon is given for light polarised across c, where the crystal conducts best. That polarisation's ε₁ first rises through zero at 0.92 eV, but with an ε₂ of 33 that is too damped to count as a plasmon. The lowest zero that is sharp, or has little loss, is the plasmon at 19.22 eV.", "For light polarised across c, the ε₂ of the transitions between bands is already over 1 at 0.3 eV, the lowest energy that is looked at, so no onset is given. A clear window, in which it stays under 1 just above the plasmon, is looked for only where the plasmon lies under 5 eV.", "At 633 nm, depending on the polarisation, it reflects 49% across c and 47% along c, a contrast of 3 points by the unrounded values.", "The absorption of a small sphere of it in water has no strong, clear peak between 0.5 and 5 eV, but rises to 40 μm² per μm³ by 5 eV. The sphere's plasmon needs ε₁ near −3.5 and a small ε₂.", "From 5.27 eV to 6.30 eV, ε₁ is negative for one polarisation and positive for another, and that is the widest of several such stretches. But to count as hyperbolic it has to be larger in size than ε₂ in both, and no such range is 0.05 eV wide. Within that stretch it comes nearest at 5.76 eV, where ε is −1.8 + 9.6i across c and 2.5 + 11i along c."]}, "run_times": {"this_property": ["r²SCAN single point with independent-particle optics (8 atoms, 784 k-points, 108 bands, k·p interpolation between the k-points): 1.7 min on 4 vCPUs (AMD EPYC)."]}}